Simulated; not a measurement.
{"series": "Atoms on a site of P, in monolayer phosphorene", "what_changes": "what is put in", "about": "These values are gathered from the members' own records, and the series may have further members that aren't given here. A pair of members is compared in the methods that have both. The methods disagree on it if two put it in opposite orders, each by more than any stated margin, and it's otherwise too close to tell if one is within that margin. Signs are counted likewise. A percentage is null where the mean size is within the margin. Agreement between methods doesn't show that they're right.", "quantities": [{"quantity": "the neutral defect's formation energy, with every element from its own phase, in eV", "methods_and_checks": ["Plane-wave DFT, of single defects or pairs in free-standing monolayers, in cells of 72 to 252 sites at Γ, with no spin–orbit coupling. Each charge's lowest shape and spin was searched for, and charged cells are corrected to a lone defect. HSE06, r²SCAN+rVV10 and rev-vdW-DF2 are relaxed on their own lattices. The screened hybrid, whose exact exchange follows the sheet's screening, is a single point on HSE06's structure. X_Y is X on a site of Y, v a vacancy, ad an adatom and i an interstitial. The levels missed their lab check, by about 15% of the gap against 12 that were measured on substrates, and ordered those no better than chance. HSE06's type of doping was right in 24 of 26 cases. No formation energy was checked against a measurement."], "members": [{"member": "v_P", "HSE06": 1.81, "r²SCAN+rVV10": 1.72, "rev-vdW-DF2": 1.56}, {"member": "H_P", "HSE06": 0.97, "r²SCAN+rVV10": 0.96, "rev-vdW-DF2": 0.86}, {"member": "B_P", "HSE06": 0.77, "r²SCAN+rVV10": 0.7, "rev-vdW-DF2": 0.7}, {"member": "C_P", "HSE06": 2.03, "r²SCAN+rVV10": 1.86, "rev-vdW-DF2": 1.81}, {"member": "N_P", "HSE06": 0.85, "r²SCAN+rVV10": 0.67, "rev-vdW-DF2": 0.6}, {"member": "O_P", "HSE06": -0.58, "r²SCAN+rVV10": -0.82, "rev-vdW-DF2": -0.89}, {"member": "F_P", "HSE06": -1.53, "r²SCAN+rVV10": -1.66, "rev-vdW-DF2": -1.73}, {"member": "Mg_P", "HSE06": 0.82, "r²SCAN+rVV10": 0.55, "rev-vdW-DF2": 0.42}, {"member": "Al_P", "HSE06": 0.29, "r²SCAN+rVV10": 0.32, "rev-vdW-DF2": 0.16}, {"member": "Si_P", "HSE06": 0.96, "r²SCAN+rVV10": 0.88, "rev-vdW-DF2": 0.79}, {"member": "S_P", "HSE06": 0.93, "r²SCAN+rVV10": 0.8, "rev-vdW-DF2": 0.7}, {"member": "Cl_P", "note": "The defect bends or strains the whole cell, so its energies depend on the cell's size, and a substrate would change them.", "HSE06": 0.55, "r²SCAN+rVV10": 0.34, "rev-vdW-DF2": 0.19}, {"member": "Sc_P", "HSE06": -0.92, "r²SCAN+rVV10": -1.02, "rev-vdW-DF2": -0.92}, {"member": "Ti_P", "HSE06": -0.06, "r²SCAN+rVV10": 0.03, "rev-vdW-DF2": 0.11}, {"member": "V_P", "note": "Its reservoir is a metal that HSE06 suits poorly.", "HSE06": 0.25, "r²SCAN+rVV10": 0.77, "rev-vdW-DF2": 1.11}, {"member": "Cr_P", "note": "Its reservoir is a metal that HSE06 suits poorly.", "HSE06": 0.79, "r²SCAN+rVV10": 0.88, "rev-vdW-DF2": 1.22}, {"member": "Mn_P", "note": "Its reservoir is a metal that HSE06 suits poorly.", "HSE06": 0.64, "r²SCAN+rVV10": 0.77, "rev-vdW-DF2": 1.37}, {"member": "Fe_P", "note": "Its reservoir is a metal that HSE06 suits poorly. At the charge 0 the same atoms were 0.2 eV lower as another defect, in r²SCAN+rVV10, which isn't counted.", "HSE06": 1.38, "r²SCAN+rVV10": 1.69, "rev-vdW-DF2": 1.73}, {"member": "Co_P", "note": "Its reservoir is a metal that HSE06 suits poorly. At the charge 0, r²SCAN+rVV10 has another shape or spin than HSE06, and rev-vdW-DF2 starts from that. At the charge 0 the same atoms were 0.3 eV lower as another defect, in r²SCAN+rVV10, which isn't counted.", "HSE06": 1.2, "r²SCAN+rVV10": 1.38, "rev-vdW-DF2": 1.03}, {"member": "Ni_P", "note": "Its reservoir is a metal that HSE06 suits poorly. At the charge 0, r²SCAN+rVV10 has another shape or spin than HSE06, and rev-vdW-DF2 starts from that.", "HSE06": 1.04, "r²SCAN+rVV10": 1.13, "rev-vdW-DF2": 1.01}, {"member": "Cu_P", "HSE06": 1.54, "r²SCAN+rVV10": 1.44, "rev-vdW-DF2": 1.35}, {"member": "Zn_P", "HSE06": 1.13, "r²SCAN+rVV10": 0.94, "rev-vdW-DF2": 0.85}, {"member": "Ga_P", "HSE06": 0.44, "r²SCAN+rVV10": 0.46, "rev-vdW-DF2": 0.4}, {"member": "Ge_P", "HSE06": 1.02, "r²SCAN+rVV10": 0.91, "rev-vdW-DF2": 0.74}, {"member": "As_P", "HSE06": 0.11, "r²SCAN+rVV10": 0.13, "rev-vdW-DF2": 0.14}, {"member": "Se_P", "HSE06": 1.06, "r²SCAN+rVV10": 0.98, "rev-vdW-DF2": 0.9}, {"member": "Br_P", "HSE06": 0.93, "r²SCAN+rVV10": 0.97, "rev-vdW-DF2": 0.78}, {"member": "Y_P", "HSE06": -1.16, "r²SCAN+rVV10": -1.29, "rev-vdW-DF2": -1.12}, {"member": "Zr_P", "HSE06": -0.01, "r²SCAN+rVV10": -0.07, "rev-vdW-DF2": 0.02}, {"member": "Nb_P", "note": "The defect bends or strains the whole cell, so its energies depend on the cell's size, and a substrate would change them.", "HSE06": 1.1, "r²SCAN+rVV10": 1.14, "rev-vdW-DF2": 1.07}, {"member": "Mo_P", "note": "At the charge 0 the same atoms were 0.1 eV lower as another defect, in r²SCAN+rVV10, which isn't counted.", "HSE06": 1.81, "r²SCAN+rVV10": 1.94, "rev-vdW-DF2": 2.22}, {"member": "Ru_P", "note": "Its reservoir is a metal that HSE06 suits poorly. At the charge 0 the same atoms were 0.3 eV lower as another defect, in HSE06, which isn't counted.", "HSE06": 1.02, "r²SCAN+rVV10": 1.33, "rev-vdW-DF2": 1.23}, {"member": "Ag_P", "note": "At the charge 0, r²SCAN+rVV10 has another shape or spin than HSE06, and rev-vdW-DF2 starts from that. The defect bends or strains the whole cell, so its energies depend on the cell's size, and a substrate would change them.", "HSE06": 2.1, "r²SCAN+rVV10": 2.04, "rev-vdW-DF2": 1.81}, {"member": "In_P", "HSE06": 0.92, "r²SCAN+rVV10": 0.85, "rev-vdW-DF2": 0.84}, {"member": "Sn_P", "note": "The defect overlaps its images, so this value depends on the cell's size. In r²SCAN+rVV10 it moves by +0.13 eV from Γ to the zone's boundary.", "HSE06": 1.17, "r²SCAN+rVV10": 1.0, "rev-vdW-DF2": 0.82}, {"member": "Sb_P", "HSE06": 0.43, "r²SCAN+rVV10": 0.43, "rev-vdW-DF2": 0.4}, {"member": "Te_P", "HSE06": 1.43, "r²SCAN+rVV10": 1.35, "rev-vdW-DF2": 1.22}, {"member": "I_P", "note": "The defect bends or strains the whole cell, so its energies depend on the cell's size, and a substrate would change them.", "HSE06": 1.37, "r²SCAN+rVV10": 1.41, "rev-vdW-DF2": 1.18}, {"member": "Hf_P", "HSE06": 0.36, "r²SCAN+rVV10": 0.28, "rev-vdW-DF2": 0.29}, {"member": "Ta_P", "note": "The defect overlaps its images, so this value depends on the cell's size. In r²SCAN+rVV10 it moves by +0.12 eV from Γ to the zone's boundary. At the charge 0 the same atoms were 0.1 eV lower as another defect, in HSE06, which isn't counted. The defect bends or strains the whole cell, so its energies depend on the cell's size, and a substrate would change them.", "HSE06": 1.45, "r²SCAN+rVV10": 1.49, "rev-vdW-DF2": 1.34}, {"member": "W_P", "note": "The defect bends or strains the whole cell, so its energies depend on the cell's size, and a substrate would change them.", "HSE06": 2.88, "r²SCAN+rVV10": 2.86, "rev-vdW-DF2": 2.64}, {"member": "Re_P", "note": "Its reservoir is a metal that HSE06 suits poorly. The defect bends or strains the whole cell, so its energies depend on the cell's size, and a substrate would change them.", "HSE06": 2.5, "r²SCAN+rVV10": 2.62, "rev-vdW-DF2": 2.55}, {"member": "Pt_P", "note": "Its reservoir is a metal that HSE06 suits poorly. The defect overlaps its images, so this value depends on the cell's size. In r²SCAN+rVV10 it moves by +0.12 eV from Γ to the zone's boundary. At the charge 0 the same atoms were 0.1 eV lower as another defect, in HSE06, which isn't counted.", "HSE06": 0.64, "r²SCAN+rVV10": 0.86, "rev-vdW-DF2": 0.79}, {"member": "Pb_P", "note": "The defect overlaps its images, so this value depends on the cell's size. In r²SCAN+rVV10 it moves by +0.12 eV from Γ to the zone's boundary.", "HSE06": 1.29, "r²SCAN+rVV10": 1.04, "rev-vdW-DF2": 0.99}, {"member": "Bi_P", "HSE06": 0.61, "r²SCAN+rVV10": 0.6, "rev-vdW-DF2": 0.55}], "agreement": {"margin": 0.1, "all methods": {"on_each_member's_sign": {"agree": 43, "disagree": 0, "too_close_to_tell": 2}, "on_each_pair's_order": {"agree": 781, "disagree": 67, "too_close_to_tell": 142}}, "r²SCAN+rVV10 against HSE06": {"on_each_member's_sign": {"agree": 43, "disagree": 0, "too_close_to_tell": 2}, "on_each_pair's_order": {"agree": 836, "disagree": 16, "too_close_to_tell": 138}, "mean_difference": -0.0149, "mean_absolute_difference_as_percent_of_the_mean_size": 11.8, "mean_absolute_difference_in_changes_between_members_as_percent_of_their_mean_size": 18.6}, "rev-vdW-DF2 against HSE06": {"on_each_member's_sign": {"agree": 43, "disagree": 0, "too_close_to_tell": 2}, "on_each_pair's_order": {"agree": 795, "disagree": 66, "too_close_to_tell": 129}, "mean_difference": -0.0556, "mean_absolute_difference_as_percent_of_the_mean_size": 20.1, "mean_absolute_difference_in_changes_between_members_as_percent_of_their_mean_size": 29.5}}}, {"quantity": "the (+1/0) level, in eV above the middle of each method's own gap", "methods_and_checks": ["Plane-wave DFT, of single defects or pairs in free-standing monolayers, in cells of 72 to 252 sites at Γ, with no spin–orbit coupling. Each charge's lowest shape and spin was searched for, and charged cells are corrected to a lone defect. HSE06, r²SCAN+rVV10 and rev-vdW-DF2 are relaxed on their own lattices. The screened hybrid, whose exact exchange follows the sheet's screening, is a single point on HSE06's structure. X_Y is X on a site of Y, v a vacancy, ad an adatom and i an interstitial. The levels missed their lab check, by about 15% of the gap against 12 that were measured on substrates, and ordered those no better than chance. HSE06's type of doping was right in 24 of 26 cases. No formation energy was checked against a measurement."], "members": [{"member": "v_P", "note": "HSE06's gap is 1.60 eV. The defect overlaps its images, so this value depends on the cell's size. In r²SCAN+rVV10 it moves by -0.30 eV from Γ to the zone's boundary. At the charge +1, r²SCAN+rVV10 has another shape or spin than HSE06, and rev-vdW-DF2 starts from that. At the charge +1 the carrier is lower when spread over the cell in r²SCAN+rVV10, where a higher state that holds it is counted.", "HSE06": -1.01, "screened hybrid": -1.06, "r²SCAN+rVV10": -0.94, "rev-vdW-DF2": -0.72}, {"member": "H_P", "note": "No such level was found in or near the gap."}, {"member": "B_P", "note": "No such level was found in or near the gap."}, {"member": "C_P", "note": "HSE06's gap is 1.60 eV. The defect overlaps its images, so this value depends on the cell's size. In r²SCAN+rVV10 it moves by -0.24 eV from Γ to the zone's boundary.", "HSE06": -1.03, "screened hybrid": -0.97, "r²SCAN+rVV10": -0.76, "rev-vdW-DF2": -0.6}, {"member": "N_P", "note": "No such level was found in or near the gap."}, {"member": "O_P", "note": "HSE06's gap is 1.60 eV.", "HSE06": -0.78, "screened hybrid": -0.85, "r²SCAN+rVV10": -0.79, "rev-vdW-DF2": -0.63}, {"member": "F_P", "note": "No such level was found in or near the gap."}, {"member": "Mg_P", "note": "HSE06's gap is 1.60 eV.", "HSE06": -0.99, "screened hybrid": -1.11, "r²SCAN+rVV10": -1.14, "rev-vdW-DF2": -1.01}, {"member": "Al_P", "note": "No such level was found in or near the gap."}, {"member": "Si_P", "note": "HSE06's gap is 1.60 eV. The defect overlaps its images, so this value depends on the cell's size. In r²SCAN+rVV10 it moves by -0.21 eV from Γ to the zone's boundary.", "HSE06": -1.04, "screened hybrid": -1.03, "r²SCAN+rVV10": -0.81, "rev-vdW-DF2": -0.59}, {"member": "S_P", "note": "HSE06's gap is 1.60 eV.", "HSE06": -0.48, "screened hybrid": -0.54, "r²SCAN+rVV10": -0.51, "rev-vdW-DF2": -0.41}, {"member": "Cl_P", "note": "No such level was found in or near the gap."}, {"member": "Sc_P", "note": "No such level was found in or near the gap."}, {"member": "Ti_P", "note": "HSE06's gap is 1.60 eV. At the charge +1 the carrier is lower when spread over the cell in r²SCAN+rVV10, where a higher state that holds it is counted.", "HSE06": -1.09, "screened hybrid": -1.01, "r²SCAN+rVV10": -0.89, "rev-vdW-DF2": -0.7}, {"member": "V_P", "note": "HSE06's gap is 1.60 eV. At the charge +1 the carrier is lower when spread over the cell in HSE06 and r²SCAN+rVV10, where a higher state that holds it is counted.", "HSE06": -1.36, "screened hybrid": -1.21, "r²SCAN+rVV10": -0.95, "rev-vdW-DF2": -0.64}, {"member": "Cr_P", "note": "No such level was found in or near the gap."}, {"member": "Mn_P", "note": "HSE06's gap is 1.60 eV.", "HSE06": -1.13, "screened hybrid": -1.07, "rev-vdW-DF2": -0.61}, {"member": "Fe_P", "note": "HSE06's gap is 1.60 eV. At the charge +1 the carrier is lower when spread over the cell in HSE06 and r²SCAN+rVV10, where a higher state that holds it is counted. At the charge 0 the same atoms were 0.2 eV lower as another defect, in r²SCAN+rVV10, which isn't counted.", "HSE06": -1.21, "screened hybrid": -1.18, "r²SCAN+rVV10": -0.97, "rev-vdW-DF2": -0.39}, {"member": "Co_P", "note": "No such level was found in or near the gap."}, {"member": "Ni_P", "note": "HSE06's gap is 1.60 eV. The defect overlaps its images, so this value depends on the cell's size. In r²SCAN+rVV10 it moves by -0.21 eV from Γ to the zone's boundary. At the charge 0, r²SCAN+rVV10 has another shape or spin than HSE06, and rev-vdW-DF2 starts from that. At the charge +1 the carrier is lower when spread over the cell in HSE06, where a higher state that holds it is counted.", "HSE06": -1.24, "screened hybrid": -1.08, "r²SCAN+rVV10": -0.81, "rev-vdW-DF2": -0.64}, {"member": "Cu_P", "note": "No such level was found in or near the gap."}, {"member": "Zn_P", "note": "HSE06's gap is 1.60 eV. The defect overlaps its images, so this value depends on the cell's size.", "HSE06": -1.06, "screened hybrid": -1.01}, {"member": "Ga_P", "note": "No such level was found in or near the gap."}, {"member": "Ge_P", "note": "HSE06's gap is 1.60 eV. The defect overlaps its images, so this value depends on the cell's size. In r²SCAN+rVV10 it moves by -0.30 eV from Γ to the zone's boundary.", "HSE06": -1.06, "screened hybrid": -1.04, "r²SCAN+rVV10": -0.77, "rev-vdW-DF2": -0.63}, {"member": "As_P", "note": "No such level was found in or near the gap."}, {"member": "Se_P", "note": "HSE06's gap is 1.60 eV.", "HSE06": -0.43, "screened hybrid": -0.5, "r²SCAN+rVV10": -0.47, "rev-vdW-DF2": -0.38}, {"member": "Br_P", "note": "No such level was found in or near the gap."}, {"member": "Y_P", "note": "No such level was found in or near the gap."}, {"member": "Zr_P", "note": "HSE06's gap is 1.60 eV.", "HSE06": -0.57, "screened hybrid": -0.57, "r²SCAN+rVV10": -0.52, "rev-vdW-DF2": -0.4}, {"member": "Nb_P", "note": "HSE06's gap is 1.60 eV.", "HSE06": -0.86, "screened hybrid": -0.82, "r²SCAN+rVV10": -0.78}, {"member": "Mo_P", "note": "HSE06's gap is 1.60 eV. At the charge 0 the same atoms were 0.1 eV lower as another defect, in r²SCAN+rVV10, which isn't counted.", "HSE06": -1.05, "screened hybrid": -1.04, "r²SCAN+rVV10": -0.82, "rev-vdW-DF2": -0.23}, {"member": "Ru_P", "note": "HSE06's gap is 1.60 eV. At the charge +1 the carrier is lower when spread over the cell in HSE06, where a higher state that holds it is counted. At the charge +1 the same atoms were 0.5 eV lower as another defect, in r²SCAN+rVV10's rough search, which isn't counted. At the charge 0 the same atoms were 0.3 eV lower as another defect, in HSE06, which isn't counted.", "HSE06": -1.15, "screened hybrid": -1.06}, {"member": "Ag_P", "note": "No such level was found in or near the gap."}, {"member": "In_P", "note": "No such level was found in or near the gap."}, {"member": "Sn_P", "note": "HSE06's gap is 1.60 eV. At the charge +1, r²SCAN+rVV10 has another shape or spin than HSE06, and rev-vdW-DF2 starts from that. At the charge +1 the carrier is lower when spread over the cell in r²SCAN+rVV10, where a higher state that holds it is counted. At the charge +1 the same atoms were 0.2 eV lower as another defect, in r²SCAN+rVV10's rough search, though against the neutral state the counted one then gained most of that in the main cell.", "HSE06": -1.01, "screened hybrid": -1.02, "r²SCAN+rVV10": -1.4, "rev-vdW-DF2": -1.15}, {"member": "Sb_P", "note": "No such level was found in or near the gap."}, {"member": "Te_P", "note": "HSE06's gap is 1.60 eV.", "HSE06": -0.31, "screened hybrid": -0.38, "r²SCAN+rVV10": -0.36, "rev-vdW-DF2": -0.31}, {"member": "I_P", "note": "No such level was found in or near the gap."}, {"member": "Hf_P", "note": "HSE06's gap is 1.60 eV.", "HSE06": -0.51, "screened hybrid": -0.52, "r²SCAN+rVV10": -0.5, "rev-vdW-DF2": -0.39}, {"member": "Ta_P", "note": "HSE06's gap is 1.60 eV. At the charge 0 the same atoms were 0.1 eV lower as another defect, in HSE06, which isn't counted.", "HSE06": -0.87, "screened hybrid": -0.85, "r²SCAN+rVV10": -0.82}, {"member": "W_P", "note": "HSE06's gap is 1.60 eV.", "HSE06": -0.58, "screened hybrid": -0.59, "r²SCAN+rVV10": -0.5, "rev-vdW-DF2": -0.32}, {"member": "Re_P", "note": "HSE06's gap is 1.60 eV.", "HSE06": -0.92, "screened hybrid": -0.9, "r²SCAN+rVV10": -0.78, "rev-vdW-DF2": -0.54}, {"member": "Pt_P", "note": "HSE06's gap is 1.60 eV. At the charge +1, r²SCAN+rVV10 has another shape or spin than HSE06, and rev-vdW-DF2 starts from that. At the charge 0 the same atoms were 0.1 eV lower as another defect, in HSE06, which isn't counted.", "HSE06": -0.84, "screened hybrid": -0.85, "r²SCAN+rVV10": -0.72, "rev-vdW-DF2": -0.41}, {"member": "Pb_P", "note": "HSE06's gap is 1.60 eV.", "HSE06": -0.97, "screened hybrid": -1.09, "r²SCAN+rVV10": -1.13, "rev-vdW-DF2": -0.95}, {"member": "Bi_P", "note": "No such level was found in or near the gap."}], "agreement": {"margin": 0.1, "all methods": {"on_each_member's_sign": {"agree": 26, "disagree": 0}, "on_each_pair's_order": {"agree": 142, "disagree": 31, "too_close_to_tell": 152}}, "screened hybrid against HSE06": {"on_each_member's_sign": {"agree": 26, "disagree": 0}, "on_each_pair's_order": {"agree": 215, "disagree": 0, "too_close_to_tell": 110}, "mean_difference": 0.00769, "mean_absolute_difference_as_percent_of_the_mean_size": 5.9, "mean_absolute_difference_in_changes_between_members_as_percent_of_their_mean_size": 26.3}, "r²SCAN+rVV10 against HSE06": {"on_each_member's_sign": {"agree": 23, "disagree": 0}, "on_each_pair's_order": {"agree": 144, "disagree": 11, "too_close_to_tell": 98}, "mean_difference": 0.09, "mean_absolute_difference_as_percent_of_the_mean_size": 18.5, "mean_absolute_difference_in_changes_between_members_as_percent_of_their_mean_size": 67.9}, "rev-vdW-DF2 against HSE06": {"on_each_member's_sign": {"agree": 22, "disagree": 0}, "on_each_pair's_order": {"agree": 97, "disagree": 28, "too_close_to_tell": 106}, "mean_difference": 0.316, "mean_absolute_difference_as_percent_of_the_mean_size": 37.1, "mean_absolute_difference_in_changes_between_members_as_percent_of_their_mean_size": 97.6}}}, {"quantity": "the (0/-1) level, in eV above the middle of each method's own gap", "methods_and_checks": ["Plane-wave DFT, of single defects or pairs in free-standing monolayers, in cells of 72 to 252 sites at Γ, with no spin–orbit coupling. Each charge's lowest shape and spin was searched for, and charged cells are corrected to a lone defect. HSE06, r²SCAN+rVV10 and rev-vdW-DF2 are relaxed on their own lattices. The screened hybrid, whose exact exchange follows the sheet's screening, is a single point on HSE06's structure. X_Y is X on a site of Y, v a vacancy, ad an adatom and i an interstitial. The levels missed their lab check, by about 15% of the gap against 12 that were measured on substrates, and ordered those no better than chance. HSE06's type of doping was right in 24 of 26 cases. No formation energy was checked against a measurement."], "members": [{"member": "v_P", "note": "HSE06's gap is 1.60 eV.", "HSE06": 0.25, "screened hybrid": 0.27, "r²SCAN+rVV10": 0.26, "rev-vdW-DF2": 0.26}, {"member": "H_P", "note": "HSE06's gap is 1.60 eV. At the charge -1 the carrier is lower when spread over the cell in r²SCAN+rVV10, where a higher state that holds it is counted.", "HSE06": 1.07, "screened hybrid": 0.95, "r²SCAN+rVV10": 0.91}, {"member": "B_P", "note": "HSE06's gap is 1.60 eV.", "HSE06": 0.72, "screened hybrid": 0.65, "r²SCAN+rVV10": 0.64, "rev-vdW-DF2": 0.72}, {"member": "C_P", "note": "HSE06's gap is 1.60 eV.", "HSE06": 0.21, "screened hybrid": 0.22, "r²SCAN+rVV10": 0.25, "rev-vdW-DF2": 0.29}, {"member": "N_P", "note": "No such level was found in or near the gap."}, {"member": "O_P", "note": "HSE06's gap is 1.60 eV.", "HSE06": 0.29, "screened hybrid": 0.31, "r²SCAN+rVV10": 0.28, "rev-vdW-DF2": 0.28}, {"member": "F_P", "note": "HSE06's gap is 1.60 eV.", "HSE06": 0.93, "screened hybrid": 0.77, "r²SCAN+rVV10": 0.71, "rev-vdW-DF2": 0.83}, {"member": "Mg_P", "note": "HSE06's gap is 1.60 eV.", "HSE06": -0.2, "screened hybrid": -0.14, "r²SCAN+rVV10": -0.03, "rev-vdW-DF2": 0.08}, {"member": "Al_P", "note": "HSE06's gap is 1.60 eV.", "HSE06": 0.9, "screened hybrid": 0.82, "r²SCAN+rVV10": 0.78}, {"member": "Si_P", "note": "HSE06's gap is 1.60 eV.", "HSE06": 0.23, "screened hybrid": 0.25, "r²SCAN+rVV10": 0.26, "rev-vdW-DF2": 0.27}, {"member": "S_P", "note": "HSE06's gap is 1.60 eV.", "HSE06": 0.76, "screened hybrid": 0.73, "r²SCAN+rVV10": 0.62, "rev-vdW-DF2": 0.5}, {"member": "Cl_P", "note": "HSE06's gap is 1.60 eV.", "HSE06": 1.03, "screened hybrid": 0.86, "r²SCAN+rVV10": 0.78, "rev-vdW-DF2": 0.83}, {"member": "Sc_P", "note": "HSE06's gap is 1.60 eV.", "HSE06": 0.95, "screened hybrid": 0.89, "r²SCAN+rVV10": 0.83}, {"member": "Ti_P", "note": "HSE06's gap is 1.60 eV.", "HSE06": 0.84, "screened hybrid": 0.74, "r²SCAN+rVV10": 0.65, "rev-vdW-DF2": 0.54}, {"member": "V_P", "note": "HSE06's gap is 1.60 eV.", "HSE06": 0.27, "screened hybrid": 0.33, "r²SCAN+rVV10": 0.42, "rev-vdW-DF2": 0.59}, {"member": "Cr_P", "note": "HSE06's gap is 1.60 eV.", "HSE06": 0.63, "screened hybrid": 0.74, "r²SCAN+rVV10": 0.79}, {"member": "Mn_P", "note": "HSE06's gap is 1.60 eV.", "HSE06": 0.1, "screened hybrid": 0.2, "r²SCAN+rVV10": 0.32, "rev-vdW-DF2": 0.54}, {"member": "Fe_P", "note": "HSE06's gap is 1.60 eV. At the charge 0 the same atoms were 0.2 eV lower as another defect, in r²SCAN+rVV10, which isn't counted.", "HSE06": 0.06, "screened hybrid": 0.23, "r²SCAN+rVV10": 0.36, "rev-vdW-DF2": 0.52}, {"member": "Co_P", "note": "HSE06's gap is 1.60 eV. At the charge 0, r²SCAN+rVV10 has another shape or spin than HSE06, and rev-vdW-DF2 starts from that. At the charge -1, r²SCAN+rVV10 has another shape or spin than HSE06, and rev-vdW-DF2 starts from that. At the charge 0 the same atoms were 0.3 eV lower as another defect, in r²SCAN+rVV10, which isn't counted.", "HSE06": 0.02, "screened hybrid": 0.14, "r²SCAN+rVV10": 0.41, "rev-vdW-DF2": 0.64}, {"member": "Ni_P", "note": "HSE06's gap is 1.60 eV. At the charge 0, r²SCAN+rVV10 has another shape or spin than HSE06, and rev-vdW-DF2 starts from that. At the charge -1, r²SCAN+rVV10 has another shape or spin than HSE06, and rev-vdW-DF2 starts from that.", "HSE06": 0.12, "screened hybrid": 0.24, "r²SCAN+rVV10": 0.11, "rev-vdW-DF2": 0.18}, {"member": "Cu_P", "note": "HSE06's gap is 1.60 eV.", "HSE06": 0.25, "screened hybrid": 0.29, "r²SCAN+rVV10": 0.33, "rev-vdW-DF2": 0.36}, {"member": "Zn_P", "note": "HSE06's gap is 1.60 eV. The defect overlaps its images, so this value depends on the cell's size. In r²SCAN+rVV10 it moves by -0.13 eV from Γ to the zone's boundary.", "HSE06": -0.22, "screened hybrid": -0.17, "r²SCAN+rVV10": -0.04, "rev-vdW-DF2": 0.07}, {"member": "Ga_P", "note": "HSE06's gap is 1.60 eV.", "HSE06": 0.86, "screened hybrid": 0.78, "r²SCAN+rVV10": 0.75}, {"member": "Ge_P", "note": "HSE06's gap is 1.60 eV.", "HSE06": 0.0, "screened hybrid": 0.01, "r²SCAN+rVV10": 0.07, "rev-vdW-DF2": 0.13}, {"member": "As_P", "note": "No such level was found in or near the gap."}, {"member": "Se_P", "note": "HSE06's gap is 1.60 eV.", "HSE06": 0.76, "screened hybrid": 0.73, "r²SCAN+rVV10": 0.63, "rev-vdW-DF2": 0.51}, {"member": "Br_P", "note": "HSE06's gap is 1.60 eV.", "HSE06": 0.96, "screened hybrid": 0.79, "r²SCAN+rVV10": 0.71, "rev-vdW-DF2": 0.76}, {"member": "Y_P", "note": "HSE06's gap is 1.60 eV.", "HSE06": 1.09, "screened hybrid": 1.05}, {"member": "Zr_P", "note": "HSE06's gap is 1.60 eV.", "HSE06": 0.65, "screened hybrid": 0.65, "r²SCAN+rVV10": 0.6, "rev-vdW-DF2": 0.53}, {"member": "Nb_P", "note": "HSE06's gap is 1.60 eV.", "HSE06": 0.86, "screened hybrid": 0.8, "r²SCAN+rVV10": 0.77}, {"member": "Mo_P", "note": "HSE06's gap is 1.60 eV. At the charge 0 the same atoms were 0.1 eV lower as another defect, in r²SCAN+rVV10, which isn't counted. At the charge -1 the same atoms were 0.4 eV lower as another defect, in r²SCAN+rVV10's rough search, which isn't counted.", "HSE06": 0.68, "screened hybrid": 0.66, "r²SCAN+rVV10": 0.59, "rev-vdW-DF2": 0.31}, {"member": "Ru_P", "note": "HSE06's gap is 1.60 eV. At the charge 0 the same atoms were 0.3 eV lower as another defect, in HSE06, which isn't counted.", "HSE06": 0.05, "screened hybrid": 0.1, "r²SCAN+rVV10": 0.12, "rev-vdW-DF2": 0.12}, {"member": "Ag_P", "note": "HSE06's gap is 1.60 eV. At the charge 0, r²SCAN+rVV10 has another shape or spin than HSE06, and rev-vdW-DF2 starts from that.", "HSE06": 0.27, "screened hybrid": 0.1, "r²SCAN+rVV10": 0.3, "rev-vdW-DF2": 0.37}, {"member": "In_P", "note": "HSE06's gap is 1.60 eV.", "HSE06": 0.78, "screened hybrid": 0.71, "r²SCAN+rVV10": 0.7}, {"member": "Sn_P", "note": "HSE06's gap is 1.60 eV. The defect overlaps its images, so this value depends on the cell's size. In r²SCAN+rVV10 it moves by -0.15 eV from Γ to the zone's boundary.", "HSE06": -0.06, "screened hybrid": -0.05, "r²SCAN+rVV10": 0.02, "rev-vdW-DF2": 0.11}, {"member": "Sb_P", "note": "No such level was found in or near the gap."}, {"member": "Te_P", "note": "HSE06's gap is 1.60 eV. The defect overlaps its images, so this value depends on the cell's size. In r²SCAN+rVV10 it moves by +0.12 eV from Γ to the zone's boundary.", "HSE06": 0.79, "screened hybrid": 0.75, "r²SCAN+rVV10": 0.63, "rev-vdW-DF2": 0.52}, {"member": "I_P", "note": "HSE06's gap is 1.60 eV.", "HSE06": 0.9, "screened hybrid": 0.75, "r²SCAN+rVV10": 0.68, "rev-vdW-DF2": 0.73}, {"member": "Hf_P", "note": "HSE06's gap is 1.60 eV.", "HSE06": 0.62, "screened hybrid": 0.6, "r²SCAN+rVV10": 0.56, "rev-vdW-DF2": 0.52}, {"member": "Ta_P", "note": "HSE06's gap is 1.60 eV. At the charge 0 the same atoms were 0.1 eV lower as another defect, in HSE06, which isn't counted.", "HSE06": 0.56, "screened hybrid": 0.54, "r²SCAN+rVV10": 0.55, "rev-vdW-DF2": 0.61}, {"member": "W_P", "note": "HSE06's gap is 1.60 eV. At the charge -1 the same atoms were 0.4 eV lower as another defect, in r²SCAN+rVV10's rough search, which isn't counted.", "HSE06": 0.31, "screened hybrid": 0.28, "r²SCAN+rVV10": 0.26, "rev-vdW-DF2": 0.34}, {"member": "Re_P", "note": "HSE06's gap is 1.60 eV.", "HSE06": 0.43, "screened hybrid": 0.42, "r²SCAN+rVV10": 0.38, "rev-vdW-DF2": 0.28}, {"member": "Pt_P", "note": "HSE06's gap is 1.60 eV. At the charge 0 the same atoms were 0.1 eV lower as another defect, in HSE06, which isn't counted.", "HSE06": 0.07, "screened hybrid": 0.12, "r²SCAN+rVV10": 0.17, "rev-vdW-DF2": 0.23}, {"member": "Pb_P", "note": "HSE06's gap is 1.60 eV. The defect overlaps its images, so this value depends on the cell's size. In r²SCAN+rVV10 it moves by -0.14 eV from Γ to the zone's boundary.", "HSE06": -0.17, "screened hybrid": -0.11, "r²SCAN+rVV10": 0.01, "rev-vdW-DF2": 0.11}, {"member": "Bi_P", "note": "No such level was found in or near the gap."}], "agreement": {"margin": 0.1, "all methods": {"on_each_member's_sign": {"agree": 30, "disagree": 1, "too_close_to_tell": 10}, "on_each_pair's_order": {"agree": 528, "disagree": 44, "too_close_to_tell": 248}}, "screened hybrid against HSE06": {"on_each_member's_sign": {"agree": 33, "disagree": 0, "too_close_to_tell": 8}, "on_each_pair's_order": {"agree": 624, "disagree": 2, "too_close_to_tell": 194}, "mean_difference": -0.0151, "mean_absolute_difference_as_percent_of_the_mean_size": 13.3, "mean_absolute_difference_in_changes_between_members_as_percent_of_their_mean_size": 21.2}, "r²SCAN+rVV10 against HSE06": {"on_each_member's_sign": {"agree": 30, "disagree": 0, "too_close_to_tell": 10}, "on_each_pair's_order": {"agree": 558, "disagree": 12, "too_close_to_tell": 210}, "mean_difference": -0.00975, "mean_absolute_difference_as_percent_of_the_mean_size": 24.8, "mean_absolute_difference_in_changes_between_members_as_percent_of_their_mean_size": 38.3}, "rev-vdW-DF2 against HSE06": {"on_each_member's_sign": {"agree": 23, "disagree": 1, "too_close_to_tell": 9}, "on_each_pair's_order": {"agree": 330, "disagree": 37, "too_close_to_tell": 161}, "mean_difference": 0.0364, "mean_absolute_difference_as_percent_of_the_mean_size": 45.0, "mean_absolute_difference_in_changes_between_members_as_percent_of_their_mean_size": 62.9}}}]}